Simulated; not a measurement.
{"formula": "TiP2S6", "space_group": "Fdd2", "property": "piezoelectric response", "method": {"name": "r²SCAN, from the Berry phases and stresses of strained cells, the Born charges and the vibrations at Γ, at 0 K", "program": "dft", "known_error": "In our tests of r²SCAN on three crystals like wurtzite, d₃₃ was 2 to 20% from the measured one, and a soft crystal's coefficients, or those whose electrons' and atoms' parts largely cancel, can be much further off."}, "notes": ["The coefficients are the independent ones of one domain, in Voigt's notation, with x along a and y in the plane of a and b. e is for a held strain, and d for a free crystal.", "The remaining notes are on the crystal's structure and ground state.", "The gap in r²SCAN is typically 20 to 30% too narrow, by our tests."], "caution": "Some of these results are doubtful; see the notes after them.", "structure": {"cell": {"a": 7.944, "b": 11.28, "c": 21.172}, "sites": [["Ti", "8a", 0, 0, 0], ["P", "16b", 0.1086, 0.0626, 0.1634], ["S", "16b", 0.0188, 0.2292, 0.1738], ["S", "16b", 0.0308, 0.2723, 0.3293], ["S", "16b", 0.016, 0.2157, 0.9864]], "relaxed_in": "r²SCAN", "starting_structure": "a measured one from the Crystallography Open Database"}, "values": {"largest_longitudinal_e_C_per_m2": 0.19, "largest_longitudinal_d_pC_per_N": null, "largest_shear_d_pC_per_N": null, "size_of_hydrostatic_d_pC_per_N": 7.7, "largest_longitudinal_g_mV_m_per_N": null, "largest_thickness_coupling_k2_percent": 0.6, "largest_shear_thickness_coupling_k2_percent": null, "largest_clamped_film_e31f_C_per_m2": 0.09, "largest_harvesting_figure_GPa": 0.2, "e_C_per_m2": {"e15": -0.03, "e24": 0.07, "e31": 0.07, "e32": 0.1, "e33": 0.19}, "d_pC_per_N": null, "elastic_constants_GPa": {"C11": 12.5, "C12": 8.8, "C13": 3.7, "C22": 22.0, "C23": 15.7, "C33": 55.0, "C44": 13.9, "C55": 1.7, "C66": 10.2}}, "ground_state": {"method": "r²SCAN", "program": "dft", "energy_above_hull_meV_per_atom": 0, "magnetic_order": "none"}, "notes_on_the_results": {"notes": ["Strain coefficients, for a free crystal, as calculated but too unsure to count: d₁₅ = −15.6, d₂₄ = 5.3, d₃₁ = 3.9, d₃₂ = 0.9 and d₃₃ = 2.9 pC/N.", "The longitudinal e is largest in size along c, at +0.19 C/m². Of that, +0.16 comes from the electrons with the atoms held, and +0.03 from the atoms' shifts.", "A plate's most nearly longitudinal thickness vibration has a coupling k² of up to 0.6%, with the plate's normal along (x, y, z) = (0.00, 0.64, 0.77). Along it, the static permittivity with the cell held is 11.3, and the stiffness against stretching is 44 GPa. A shear thickness vibration's k² is too unsure to count as a result, since a small error in the forces would change it by more than a quarter.", "In a film that its substrate holds in the plane, the transverse coefficient e₃₁,f, which is the charge on its faces for a stretch in the plane, is up to 0.09 C/m² in size, with the film's normal along (x, y, z) = (0.98, 0.00, 0.19). With that normal, e₃₁,f is +0.09 C/m² for a stretch along (x, y, z) = (−0.19, 0.00, 0.98), against +0.03 for one across that. Of the +0.09, +0.11 comes from the electrons with the atoms held, and −0.02 from the atoms' shifts. The harvesting figure e₃₁,f²/ε is up to 0.2 GPa, with the normal along (x, y, z) = (0.98, 0.00, 0.18), where the film's relative permittivity is 6.5.", "The strain coefficients d are too unsure to count one by one, since together they would change by more than a quarter with C₁₁, C₂₂, … C₆₆ each 1 GPa stiffer and the vibrations stiffer by their likely error. Most of that change comes from the elastic constants. So stiffened, the largest longitudinal d would be 3.0 pC/N, a plate's largest voltage coefficient g would be 30.6 mV m/N and the largest shear coefficient would be 6.3 pC/N. The hydrostatic coefficient, which is the polarisation that an equal pressure on all sides gives, is less sensitive, and is 7.7 pC/N in size. The least principal strain coefficient for a field along the polar axis is too unsure to count as a result, since a small error in the forces would change it by more than a quarter.", "Those oversensitive figures came out as follows: the shear k² 0.7%, the largest longitudinal d 4.0 pC/N, a plate's largest g 57.8 mV m/N, the largest shear coefficient 15.6 pC/N and the least principal strain coefficient 0.9 pC/N.", "The remaining notes are on the crystal's structure and ground state.", "Its volume ends 9% larger and its cell's a ends 7% longer than in the measured structure from which it began, which is beyond the usual error."]}, "run_times": {"this_property": ["r²SCAN DFPT Γ-point phonons, permittivity and Born charges with their ground state (18 atoms, 32 k-points, 32-point k-mesh for the density and further k-points of its own for the field's response): 57 s on 16 vCPUs (AMD EPYC).", "r²SCAN single point with Berry-phase polarisation, 7 runs (18 atoms, 5×5×5 k-mesh): 39 to 55 s each on 16 vCPUs (AMD EPYC), summing to 5.6 min.", "Together these used 1.8 vCPU-hours."]}}